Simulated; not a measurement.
{"film": "amorphous SiO₂ with one OH group to six Si", "guest": "W", "charge": "0", "method": "Plane-wave PAW DFT in our DFT code, at Γ, in fixed periodic cells with one added atom of the guest. Many starts were proposed by a learned potential, and r²SCAN found every structure here, with a cutoff of 330 eV, coarse grids and a held total spin. Energies are single points at those structures, with a free spin and the program's search for lower electronic states, in r²SCAN, r²SCAN+rVV10 and PBEsol at 570 eV, and in HSE06 and DD-PBE0 at 510 eV. (The cutoffs are smooth, and the program's warnings quote their upper ends, 10% higher.) Another method may prefer another site, spin or path than r²SCAN's. DD-PBE0 is PBE0 with 1/ε∞ of exact exchange, here 0.47. A full shell with a wide gap was tested for a magnetic state only in r²SCAN. There is no spin–orbit coupling, and no thermal or zero-point term. A cell's highest filled and lowest empty Kohn–Sham levels are given where they lie at the guest, shifted for its images, which can put them outside the gap.", "cells": "The film is modelled by 5 periodic cells, with no surface, which were chosen from 12 for a low energy and a wide gap. Each was built from chosen groups, with no dangling bond, by Wooten, Winer and Weaire's bond switching on our own rough springs, at a chosen 2.15 g/cm³, so its chemistry is assumed, and a deposited film has more defects. The learned potential PET-MAD-S 1.6 then relaxed each, with or without a brief anneal, and kept whichever of 60 or more local disturbances lowered it, and r²SCAN+rVV10 relaxed it to zero stress. This record uses 3 of them.", "check_against_measurements": "This film and charge haven't been checked. In the method's main check, which it missed, singly charged ions' barriers in SiO₂ and As₂Se₃ were about a quarter too low. Six looser comparisons were from 56% too low to 31% too high, and four disputed or doubtful measurements were missed by factors of 2 to 9.", "known_errors": "Cells' barriers scatter by a median 21% of their mean. A missed chain leaves a barrier too high, and a missed site too low. Searched twice as hard from another seed, 11 barriers under 2.8 eV moved by a mean of 7% (37% at worst). Higher ones are usually too high: 11 moved by a mean of 12% (39% at worst), mostly downwards. The RPA, at r²SCAN's structures, differed from 113 full shells' barriers by a mean of 4%, and VASP's r²SCAN from 14 barriers by 1%. In cells four times as large, 9 barriers at charge +1 moved by a mean of 1.4%, and 3 other saddles weren't found again. Real films have rarer and deeper traps, and other defects, than a few small cells do.", "film_alone": {"atoms_in_a_cell": {"Si": 36, "O": 75, "H": 6}, "density_g_per_cm3": 2.2, "r²SCAN_permittivity_at_Γ_as_a_median_of_three_cells": {"static": 3.94, "optical": 2.13}, "gap_at_Γ_eV": {"r²SCAN": 6.36, "r²SCAN+rVV10": 6.23, "PBEsol": 5.64, "HSE06": 7.5, "DD-PBE0": 10.59}}, "definitions": "A cell's barrier is the highest top on the lowest chain of hops found that takes the guest from its lowest site to a site at least 10 Å away, and counts from the lowest site. The search, in r²SCAN, pulled the guest from the low sites in many directions, ran elastic bands between some of them, converged the saddles that mattered, and relaxed to both sides of each. The other methods were run only at the first site and r²SCAN's one or two highest tops, so they can miss their own highest. It's that atom's own barrier, with no field and no other defect. The charge is the whole cell's, and the barrier has no correction for its images. The film's strain energy is that of its atoms as they stand, with the guest taken away, over the untouched film. Its lasting change compares the last site with the first, each emptied and relaxed. Two of the film's atoms count as bonded up to 0.33 Å over their covalent radii's sum, unless both are Si, Ge, B or P and they share two or more N, O or C neighbours. A bond is listed as broken or made only if their distance also changes by over 0.5 Å, and a metal's contacts with metals, Si or Ge aren't listed.", "this_charge's_mean_energy_over_the_stablest_at_mid-gap_eV": {"r²SCAN": 0.11, "HSE06": 0.37}, "methods_spread_percent_of_r²SCAN's": 19, "methods_agree_on_the_cells'_order": false, "by_cell": {"cell 1": {"search": "209 pulls (59 of them drawing together atoms of the film that had lost a bond) and 6 bands met 154 sites and 3 converged saddles, in 12,008 force calls, of which the last 7,728 gained little or nothing.", "r²SCAN": {"lowest_site": {"film's_bonds_changed": {"broken": {"Si–O": 2, "O–H": 2}, "made": {"Si–O": 2}}, "neighbours_Å": "H 1.66, H 1.67, O 1.92, O 1.93, O 2.42, O 2.87", "guest's_Bader_charge_e": 1.89, "cell's_moment_μB": 2.0, "guest's_Hirshfeld_moment_μB": 1.66, "highest_filled_level": {"over_the_film's_valence_edge_eV": 3.95, "share_on_the_guest": 0.59}, "lowest_empty_level": {"over_the_film's_valence_edge_eV": 5.43, "share_on_the_guest": 0.54}, "film's_strain_energy_eV": 10.27, "atoms_within_3.6_Å_of_the_guest_xyz": "H 0.26 1.60 -0.35; H -0.31 0.30 -1.61; O -1.61 0.36 0.98; O 1.87 -0.31 0.38; O 0.09 -2.24 0.90; O 0.44 -2.26 -1.71; Si -2.49 1.72 0.81; O 0.42 -0.80 3.04; Si 3.01 0.73 0.81; Si 0.46 -3.21 -0.38; Si 0.20 -2.32 2.55; O -1.62 3.06 0.64"}, "highest_top": {"distance_from_the_lowest_site_Å": 4.1, "film's_bonds_changed_since_then": {"broken": {"Si–O": 2}, "made": {"Si–O": 2}}, "neighbours_Å": "H 1.68, H 1.68, O 2.03, O 2.14, O 2.29", "guest's_Bader_charge_e": 1.88, "cell's_moment_μB": 2.0, "guest's_Hirshfeld_moment_μB": 1.78, "lowest_empty_level": {"over_the_film's_valence_edge_eV": 3.28, "share_on_the_guest": 0.59}, "film's_strain_energy_eV": 13.55, "atoms_within_3.6_Å_of_the_guest_xyz": "H 0.51 -1.57 0.32; H 1.34 -0.55 -0.85; O -1.77 0.24 -0.96; O -1.59 -0.65 1.28; O 0.70 2.11 -0.56; H 0.45 -1.94 -1.83; Si -2.88 -0.29 0.24; O -0.33 -2.45 -2.03; O 1.25 0.95 -2.84; Si 0.57 2.32 -2.24; Si -2.03 0.89 -2.55; O -2.29 2.40 0.66; Si -1.41 -1.66 2.65; O 0.13 -1.98 2.81; O -1.01 2.12 -2.63"}, "hops": [{"top_eV": 4.7, "top_is": "the highest point of a pull or a band, as no saddle converged", "neighbours_at_the_top_Å": "H 1.65, H 1.67, O 1.95, O 2.04, O 2.60, O 2.60", "next_site_eV": 2.13, "neighbours_there_Å": "H 1.66, H 1.70, O 1.89, O 1.90", "guest_moves_Å": 3.5, "film's_largest_move_Å": 4.9, "lesser_sites_passed": 2}, {"top_eV": 6.53, "top_is": "the highest point of a pull or a band, as no saddle converged", "neighbours_at_the_top_Å": "H 1.66, H 1.69, O 1.89, O 2.00, O 2.23", "next_site_eV": 2.09, "neighbours_there_Å": "H 1.67, H 1.71, O 1.89, O 1.97, O 2.37", "guest_moves_Å": 0.5, "film's_largest_move_Å": 2.2}, {"top_eV": 5.97, "top_is": "the highest point of a pull or a band, as no saddle converged", "neighbours_at_the_top_Å": "H 1.66, H 1.68, O 1.95, O 2.03, O 2.39", "next_site_eV": 3.38, "neighbours_there_Å": "H 1.67, H 1.68, O 2.06, O 2.16, O 2.22, O 2.30, O 2.42", "guest_moves_Å": 1.0, "film's_largest_move_Å": 1.8, "lesser_sites_passed": 1}, {"top_is": "the highest point of a pull or a band, as no saddle converged", "neighbours_at_the_top_Å": "H 1.68, H 1.68, O 2.03, O 2.14, O 2.29", "next_site_eV": 2.84, "neighbours_there_Å": "H 1.68, H 1.68, O 1.88, O 2.02, O 2.59", "guest_moves_Å": 3.5, "film's_largest_move_Å": 3.8, "lesser_sites_passed": 1}, {"top_eV": 5.58, "top_is": "the highest point of a pull or a band, as no saddle converged", "neighbours_at_the_top_Å": "H 1.64, H 1.72, O 1.85, O 2.24", "next_site_eV": 0.28, "neighbours_there_Å": "H 1.67, H 1.69, O 1.90, O 1.96, O 2.31, O 2.69", "guest_moves_Å": 3.2, "film's_largest_move_Å": 6.2, "lesser_sites_passed": 1}, {"top_eV": 6.87, "top_is": "the highest point of a pull or a band, as no saddle converged", "neighbours_at_the_top_Å": "H 1.64, H 1.69, O 2.10, O 2.12, O 2.19, O 2.43, O 2.77", "next_site_eV": 4.93, "neighbours_there_Å": "H 1.63, H 1.66, O 2.14, O 2.22, O 2.29, O 2.30, O 2.33", "guest_moves_Å": 4.9, "film's_largest_move_Å": 5.1, "lesser_sites_passed": 7}], "film's_bonds_changed_at_the_end": {"broken": {"Si–O": 1}, "made": {"Si–O": 3}}, "lasting_change_in_the_film_eV": 8.0}}, "cell 2": {"search": "8 paths that a learned potential proposed, 187 pulls (60 of them drawing together atoms of the film that had lost a bond) and 3 bands met 183 sites and 27 converged saddles, in 14,081 force calls, of which the last 8,007 gained little or nothing.", "r²SCAN": {"lowest_site": {"film's_bonds_changed": {"broken": {"O–H": 2}}, "neighbours_Å": "H 1.69, H 1.70, O 1.89, O 1.96, O 2.38", "guest's_Bader_charge_e": 1.93, "cell's_moment_μB": 2.0, "guest's_Hirshfeld_moment_μB": 1.66, "highest_filled_level": {"over_the_film's_valence_edge_eV": 3.8, "share_on_the_guest": 0.6}, "lowest_empty_level": {"over_the_film's_valence_edge_eV": 5.68, "share_on_the_guest": 0.51}, "film's_strain_energy_eV": 11.16, "atoms_within_3.6_Å_of_the_guest_xyz": "H 0.46 0.65 1.49; H 0.39 1.46 -0.77; O 1.39 -0.99 -0.82; O -1.55 -1.17 -0.21; O -1.85 1.48 0.18; O -1.91 0.29 -2.27; Si -2.10 -1.25 -1.73; Si -2.42 1.55 -1.38; Si 2.15 -0.91 -2.25; O 0.34 -3.00 1.58"}, "highest_top": {"distance_from_the_lowest_site_Å": 10.5, "film's_bonds_changed_since_then": {"broken": {"Si–O": 1, "O–H": 1}, "made": {"Si–O": 2, "O–H": 1}}, "neighbours_Å": "H 1.67, H 1.68, O 2.14, O 2.14, O 2.15, O 2.28, O 2.78", "guest's_Bader_charge_e": 1.76, "cell's_moment_μB": 2.0, "guest's_Hirshfeld_moment_μB": 1.66, "highest_filled_level": {"over_the_film's_valence_edge_eV": 2.3, "share_on_the_guest": 0.64}, "lowest_empty_level": {"over_the_film's_valence_edge_eV": 4.3, "share_on_the_guest": 0.59}, "film's_strain_energy_eV": 14.33, "atoms_within_3.6_Å_of_the_guest_xyz": "H 1.07 1.08 0.69; H 0.56 -0.34 1.55; O -1.49 -1.27 0.85; O -1.67 1.18 0.64; O 1.75 -1.15 -0.48; O -0.69 1.46 -1.62; O 1.77 1.06 -1.86; Si -2.24 -0.01 1.66; Si -1.99 2.00 -0.79; Si 2.05 -0.53 -2.03; Si 0.65 2.19 -2.39; O 0.92 3.20 -0.19; O 1.01 -1.25 -3.00; Si 2.37 -2.41 0.47; O -1.57 0.13 3.08; O 1.47 -2.75 1.76; Si -1.85 -2.95 0.90"}, "hops": [{"top_eV": 3.83, "top_is": "the highest point of a pull or a band, as no saddle converged", "neighbours_at_the_top_Å": "H 1.66, H 1.70, O 1.88, O 2.20, O 2.48", "next_site_eV": 1.34, "neighbours_there_Å": "H 1.67, H 1.69, O 1.98, O 1.99, O 2.46, O 2.73", "guest_moves_Å": 4.7, "film's_largest_move_Å": 6.7, "lesser_sites_passed": 4}, {"top_eV": 2.36, "neighbours_at_the_top_Å": "H 1.66, H 1.68, O 1.89, O 2.13, O 2.35, O 2.82", "next_site_eV": 1.86, "neighbours_there_Å": "H 1.69, H 1.69, O 1.87, O 2.16, O 2.23, O 2.37", "guest_moves_Å": 1.9, "film's_largest_move_Å": 2.4, "lesser_sites_passed": 1}, {"top_eV": 2.58, "top_is": "the highest point of a pull or a band, as no saddle converged", "neighbours_at_the_top_Å": "H 1.65, H 1.71, O 1.85, O 2.22, O 2.30, O 2.75", "next_site_eV": 2.24, "neighbours_there_Å": "H 1.67, H 1.70, O 1.96, O 2.17, O 2.40, O 2.48, O 2.53", "guest_moves_Å": 0.4, "film's_largest_move_Å": 0.9}, {"top_eV": 4.76, "top_is": "the highest point of a pull or a band, as no saddle converged", "neighbours_at_the_top_Å": "H 1.69, H 1.69, O 2.11, O 2.13, O 2.22, O 2.26", "next_site_eV": 2.1, "neighbours_there_Å": "H 1.67, H 1.68, O 1.93, O 2.17, O 2.23, O 2.36", "guest_moves_Å": 1.7, "film's_largest_move_Å": 2.8, "lesser_sites_passed": 1}, {"top_eV": 3.58, "neighbours_at_the_top_Å": "H 1.67, H 1.69, O 1.85, O 2.28, O 2.48, O 2.68", "next_site_eV": 3.23, "neighbours_there_Å": "H 1.68, H 1.69, O 1.90, O 2.15, O 2.46, O 2.61", "guest_moves_Å": 3.3, "film's_largest_move_Å": 4.7, "lesser_sites_passed": 1}, {"top_is": "the highest point of a pull or a band, as no saddle converged", "neighbours_at_the_top_Å": "H 1.67, H 1.68, O 2.14, O 2.14, O 2.15, O 2.28, O 2.78", "next_site_eV": 6.04, "neighbours_there_Å": "H 1.65, H 1.67, O 2.13, O 2.15, O 2.16, O 2.19", "guest_moves_Å": 2.6, "film's_largest_move_Å": 2.6}], "film's_bonds_changed_at_the_end": {"broken": {"Si–O": 1, "O–H": 1}, "made": {"Si–O": 3, "O–H": 1}}, "lasting_change_in_the_film_eV": 7.33}}, "cell 3": {"search": "254 pulls (74 of them drawing together atoms of the film that had lost a bond) and 7 bands met 161 sites and 8 converged saddles, in 12,939 force calls, of which the last 8,024 gained little or nothing.", "r²SCAN": {"lowest_site": {"film's_bonds_changed": {"broken": {"O–H": 2}}, "neighbours_Å": "H 1.67, H 1.69, O 1.92, O 1.96, O 2.60", "guest's_Bader_charge_e": 1.92, "cell's_moment_μB": 2.0, "guest's_Hirshfeld_moment_μB": 1.7, "highest_filled_level": {"over_the_film's_valence_edge_eV": 3.48, "share_on_the_guest": 0.6}, "lowest_empty_level": {"over_the_film's_valence_edge_eV": 5.29, "share_on_the_guest": 0.52}, "film's_strain_energy_eV": 11.04, "atoms_within_3.6_Å_of_the_guest_xyz": "H -0.72 1.40 0.55; H 0.41 0.53 -1.55; O -1.35 -1.33 -0.33; O 1.63 -0.26 1.04; O -1.32 -0.79 2.10; Si -1.91 -1.93 1.07; Si 3.04 0.50 0.72; O 2.65 1.83 -0.14; O 2.36 -1.44 -2.06; H 2.40 -1.90 1.64"}, "highest_top": {"distance_from_the_lowest_site_Å": 5.9, "film's_bonds_changed_since_then": {"made": {"O–H": 1}}, "neighbours_Å": "H 1.66, H 1.67, O 2.09, O 2.10, O 2.38, O 2.49", "guest's_Bader_charge_e": 1.76, "cell's_moment_μB": 2.0, "guest's_Hirshfeld_moment_μB": 1.93, "lowest_empty_level": {"over_the_film's_valence_edge_eV": 2.15, "share_on_the_guest": 0.47}, "film's_strain_energy_eV": 13.31, "atoms_within_3.6_Å_of_the_guest_xyz": "H -0.46 0.07 1.60; H -1.18 -1.18 -0.14; O -1.45 1.42 -0.52; O 1.54 -1.20 0.78; O 0.74 2.24 0.36; O 0.76 -1.28 -2.00; Si -0.33 2.66 -0.80; O 0.43 2.33 -2.19; Si 1.15 -2.85 1.02; O 2.82 1.04 1.23; O 0.26 -3.23 -0.27; Si 3.07 -0.51 1.00; Si -0.05 -2.75 -1.80; Si -3.13 1.09 -0.38; Si 2.40 2.35 0.39; O -3.38 0.06 0.83"}, "hops": [{"top_eV": 0.61, "neighbours_at_the_top_Å": "H 1.65, H 1.71, O 1.93, O 1.93, O 2.82", "next_site_eV": 0.0, "neighbours_there_Å": "H 1.67, H 1.69, O 1.92, O 1.96, O 2.65", "guest_moves_Å": 0.0, "film's_largest_move_Å": 0.7, "lesser_sites_passed": 2}, {"top_eV": 5.81, "top_is": "the highest point of a pull or a band, as no saddle converged", "neighbours_at_the_top_Å": "H 1.66, H 1.67, O 1.90, O 2.12, O 2.38, O 2.58", "next_site_eV": 2.19, "neighbours_there_Å": "H 1.67, H 1.68, O 1.91, O 2.11, O 2.22", "guest_moves_Å": 3.2, "film's_largest_move_Å": 5.2, "lesser_sites_passed": 3}, {"neighbours_at_the_top_Å": "H 1.66, H 1.67, O 2.09, O 2.10, O 2.38, O 2.49", "next_site_eV": 2.15, "neighbours_there_Å": "H 1.66, H 1.68, O 1.85, O 2.22, O 2.40, O 2.80", "guest_moves_Å": 5.1, "film's_largest_move_Å": 5.2, "lesser_sites_passed": 4}, {"top_eV": 3.05, "neighbours_at_the_top_Å": "H 1.65, H 1.66, O 1.82, O 2.33", "next_site_eV": 2.03, "neighbours_there_Å": "H 1.67, H 1.68, O 1.86, O 2.16, O 2.46, O 2.48", "guest_moves_Å": 2.1, "film's_largest_move_Å": 3.0}, {"top_eV": 3.19, "neighbours_at_the_top_Å": "H 1.64, H 1.67, O 1.89, O 2.19, O 2.45", "next_site_eV": 1.71, "neighbours_there_Å": "H 1.70, H 1.73, O 2.03, O 2.05, O 2.14, O 2.16", "guest_moves_Å": 3.3, "film's_largest_move_Å": 4.5, "lesser_sites_passed": 3}, {"top_eV": 4.31, "top_is": "the highest point of a pull or a band, as no saddle converged", "neighbours_at_the_top_Å": "H 1.63, H 1.65, O 1.91, O 2.14, O 2.46, O 2.50", "next_site_eV": 3.78, "neighbours_there_Å": "H 1.66, H 1.68, O 1.92, O 2.17, O 2.30, O 2.35", "guest_moves_Å": 1.8, "film's_largest_move_Å": 2.2}], "film's_bonds_changed_at_the_end": {"broken": {"Si–O": 1, "O–H": 1}, "made": {"Si–O": 1, "O–H": 1}}, "lasting_change_in_the_film_eV": 2.67}}}, "doubts": ["Some of these results are doubtful; see the notes after them."], "notes_on_the_results": {"doubts": ["The highest top in cell 1 is the highest point of a pull or a band, as no saddle converged, so it's rough.", "In cell 1 the guest leaves the film damaged, so a lower way probably exists, which may be a collective one.", "The highest top in cell 2 is the highest point of a pull or a band, as no saddle converged, so it's rough.", "In cell 2 the guest leaves the film damaged, so a lower way probably exists, which may be a collective one.", "In cell 3 the guest leaves the film damaged, so a lower way probably exists, which may be a collective one."]}, "run_times": ["further relaxations at one charge, in r²SCAN at the searches' cutoff, in our DFT code, 3 runs (118 atoms): 154 to 196 s each on one H100.", "a stretch of the search for hops, in r²SCAN at the searches' cutoff, in our DFT code, 6 runs (118 atoms): 612 to 2,008 s each on one H100.", "searches for saddles and their ends with a learned potential, and not DFT, 6 runs (118 atoms): 782 to 991 s each on one shared H100.", "single points in r²SCAN, with the search for lower states, in our DFT code, 12 runs (117 to 118 atoms): 107 to 1,500 s each on 8 vCPUs (AMD EPYC 9755).", "single points in r²SCAN, then r²SCAN+rVV10, then PBEsol, with the search for lower states, in our DFT code, 7 runs (118 atoms): 290 to 553 s each on 8 vCPUs (AMD EPYC 9755).", "single points in HSE06, then DD-PBE0, with the search for lower states, in our DFT code, 7 runs (118 atoms): 35 to 68 s each on one H100.", "relaxations of the film with the guest taken out, in r²SCAN at the searches' cutoff, in our DFT code, 3 runs (117 atoms): 582 to 1,044 s each on 4 vCPUs (AMD EPYC 9755).", "saddles from proposed paths, in r²SCAN at the searches' cutoff, in our DFT code (118 atoms): 914 s on one H100.", "bands that could complete a lower chain, in r²SCAN at the searches' cutoff, in our DFT code (118 atoms): 129 s on one H100."]}